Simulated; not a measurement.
{"formula": "K", "space_group": "Im-3m", "property": "relaxed structure and ground state", "method": {"name": "BLYP", "program": "dft", "in_general": "The crystal is relaxed with density functional theory in a plane-wave PAW code, using BLYP, a GGA functional, with spin. DFT starts from a learned potential's guess (PET-MAD or PET-OMat) where that lies near the starting structure, and from the starting structure too where the guess goes far. A few collinear magnetic orders are tried wherever a moment survives, and the relaxation keeps the starting symmetry unless such an order lowers it. All this is at 0 K, for perfectly ordered crystals, without zero-point energy, spin–orbit coupling, a Hubbard U or long-range dispersion forces."}, "values": {"volume_Å3_per_atom": 75.61, "density_g_per_cm3": 0.86, "formation_energy_eV_per_atom": 0.0, "band_gap_eV": 0.0, "magnetic_order": "none"}, "structure": {"cell": {"a": 5.328}, "sites": [["K", "2a", 0, 0, 0]], "relaxed_in": "BLYP", "starting_structure": "a measured one from the Crystallography Open Database", "before_relaxation": {"space_group": "Im-3m", "cell": {"a": 5.247}, "sites": [["K", "2a", 0, 0, 0]]}}, "measured": ["Measured at 78 K: a = 5.247 Å (Barrett, Acta Crystallographica, 1956; COD 9011007). The relaxed volume is 4.7% larger."], "notes_on_the_results": {"notes": ["Relaxed K: space group Im-3m, 1 atom in the primitive cell, 75.61 Å³ per atom, 0.86 g/cm³", "Neighbours: K has 8 K at 4.61 Å [cube].", "Formation energy: 0.000 eV per atom, from bcc K (space group Im-3m).", "Magnetism: no moments survive from a start with parallel spins.", "Band gap (BLYP): none, so it is a metal. The density of states at the Fermi level, averaged over about 0.1 eV, is 0.78 per eV per atom."]}, "run_times": {"this_calculation": ["BLYP single point (1 atom, 5×5×5 k-mesh, spin-polarised): 3 s on 4 vCPUs (AMD EPYC).", "BLYP relaxation, 2 runs (1 atom, 4 steps): 4 s (11×11×11 k-mesh) and 4 s (15×15×15 k-mesh) on 4 vCPUs (AMD EPYC).", "BLYP single point with band energies (1 atom, 9×9×9 k-mesh, bands at 107 k-points): 3 s on 4 vCPUs (AMD EPYC).", "Together these used 56 vCPU-seconds."]}}